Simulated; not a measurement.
{"formula": "CaIn8", "space_group": "I4/mmm", "property": "orbital make-up of the electronic states", "method": {"name": "r²SCAN, with Löwdin's projections of the states", "program": "our DFT code", "known_error": "In our tests on 61 crystals, our DFT code and VASP agreed within 0.05 eV on a centre and 1 point on a share nine times in ten, but another choice of orbitals often changes a share by 10 to 60% of itself, and typically moves a centre by 0.1 eV, or by 0.3 for an early metal's d and 0.7 for a metal's p."}, "notes": ["Our DFT code projects the states on free atoms' orbitals, made orthogonal by Löwdin's method, and our own script averages over energy, so counts and shares are approximate.", "A shell's centre is the mean energy of the middle 80% of its filled states, over all its element's atoms, and its marks are the means around their 10% and 90% points. Its count includes its share of the bonds, so a formally empty shell has one too.", "Energies are from the Fermi level, and states are counted down to −17 eV. A shell may have gaps between its marks, so its centre is a mean and needn't be a level. Weight in a distant band can pull a mark far out, and the centre too.", "Densities of states are of both spins, and are converged to about 5%, except beside narrow peaks and in dips. Those at the Fermi level are averaged over about 0.1 eV, so beside a steep edge they take in its tail.", "The rest of the states lies in shells that aren't named, such as most elements' outer s, or in no orbital, as between the atoms. Most metals' empty p shells aren't projected on, so their neighbours' counts and shares take in part of that weight.", "The empty d shell of Ca is projected on for the shares, and not for the counts.", "The d shell of Ca is wide enough to take in part of the neighbours' states, so its weight at the Fermi level can be too high.", "These states are calculated without spin–orbit coupling, which would split In 5p."], "values": {"filled_shells": {"In 5s": {"electrons_per_atom": 1.3, "centre_eV": -4.72, "lower_mark_eV": -8.4, "upper_mark_eV": -1.2}, "In 5p": {"electrons_per_atom": 1.8, "centre_eV": -3.41, "lower_mark_eV": -7.7, "upper_mark_eV": -0.6}}, "states_at_the_fermi_level_per_eV_per_atom": 0.42, "mean_states_per_eV_per_atom_in_ranges_from_the_fermi_level": {"−1.5 to 0 eV": 0.42, "−0.3 to 0 eV": 0.4, "0 to 0.3 eV": 0.45, "0 to 1.5 eV": 0.52}, "shares_at_the_fermi_level_percent": {"In 5p": 62, "In 5s": 26, "Ca 3d": 7, "the rest": 5}, "states_at_the_fermi_level_per_eV_per_atom_of_its_element": {"Ca 3d": 0.28, "In 5s": 0.12, "In 5p": 0.29}}, "structure": {"cell": {"a": 9.983, "c": 4.76}, "sites": [["Ca", "2a", 0, 0, 0], ["In", "8h", 0.3279, 0.3279, 0], ["In", "8i", 0.3389, 0, 0]], "relaxed_in": "r²SCAN", "starting_structure": "a calculated one from the Alexandria database"}, "ground_state": {"method": "r²SCAN", "program": "our DFT code", "energy_above_hull_meV_per_atom": 50, "magnetic_order": "none"}, "notes_on_the_results": {"notes": ["Within 1.5 eV of the Fermi level the density of states, per eV and atom and averaged over about 0.1 eV, is highest (0.63) at +1.45 eV. Within 1.5 eV of the Fermi level it is lowest (0.33) at −0.30 eV."]}, "run_times": {"this_property": ["Our DFT code, r²SCAN single point with density of states, 2 runs (9 atoms, 8×8×8 k-mesh, 15×15×15 k-mesh for the density of states): 27 to 30 s each on 16 vCPUs (AMD EPYC).", "Of these, the runs added for the analysis of the shells (methods run: r²SCAN) used 8.0 vCPU-minutes.", "Of these, the runs added for the analysis of the Fermi level (methods run: r²SCAN) used 7.2 vCPU-minutes.", "A calculation may also rest on runs that weren't added for it."]}}